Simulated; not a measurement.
{"formula": "RbMgBrCl2", "space_group": "P4/mmm", "property": "refractive index and optical absorption", "method": {"name": "r²SCAN+rVV10 by independent particles, moved to HSE06's gap, without excitons, local fields, phonons or spin–orbit coupling", "program": "dft", "known_error": "In our tests on 54 crystals with direct gaps over 1.2 eV, it missed the refractive index measured below the gap by 3% on average, while Abbe numbers were about a quarter too high, and absorption near the edge was often only half the measured."}, "notes": ["The onsets rest on HSE06's gap, which is too narrow in such halides, and leave out excitons, which lower a real edge and so take back part of that error. In our tests on five, that gap lay from 1.5 eV under the measured edge of absorption to 0.3 above it.", "The remaining notes are on the crystal's structure and ground state.", "The gap of a halide in r²SCAN+rVV10 is typically 25 to 35% too narrow, by our tests."], "caution": "Some of these results are doubtful; see the notes after them.", "structure": {"cell": {"a": 4.971, "c": 5.316}, "sites": [["Rb", "1a", 0, 0, 0], ["Mg", "1d", 0.5, 0.5, 0.5], ["Br", "1c", 0.5, 0.5, 0], ["Cl", "2e", 0, 0.5, 0.5]], "relaxed_in": "r²SCAN+rVV10", "starting_structure": "a calculated one from the Alexandria database"}, "values": {"refractive_index_at_long_wavelengths": 1.72, "electronic_permittivity": 2.97, "refractive_index_at_589_nm": 1.75, "refractive_index_at_589_nm_by_polarisation": {"across c": 1.74, "along c": 1.76}, "birefringence_at_long_wavelengths": 0.022, "birefringence_at_589_nm": 0.024, "abbe_number": 44, "onset_of_direct_absorption_at_1_per_μm_eV": 5.52, "onset_above_band_gap_eV": 0.42, "onset_of_direct_absorption_at_10_per_μm_eV": 7.0, "direct_absorption_at_589_nm_per_μm": 0, "efficiency_of_an_ideal_solar_cell_0.5_μm_thick_by_direct_absorption_percent": 0.0}, "ground_state": {"method": "r²SCAN+rVV10", "program": "dft", "energy_above_hull_meV_per_atom": 17, "magnetic_order": "none"}, "notes_on_the_results": {"notes": ["Every transition is moved up by 0.48 eV, which makes the least direct gap 5.47 eV, as in HSE06. The band gap in HSE06 is 5.10 eV, and without phonons nothing is absorbed between the two.", "The transition across r²SCAN+rVV10's least direct gap, at Γ, is allowed: its Kane energy 2|p|²/m is 2.70 eV, as a mean over polarisations (0.00 across c and 8.1 along c). Another strong transition lies only 0.04 eV higher, and isn't counted.", "Some polarisation reaches 1 per μm at 5.48 eV, and at 5.58 eV all of them do, a spread of 0.09 eV. By axis, it is first reached at 5.58 eV across c and 5.48 eV along c.", "Up to 12 eV, the mean ε₂, smoothed by 0.1 eV, has a peak of 6.1 at 9.4 eV.", "Spin–orbit coupling, which is left out, narrows the least direct gap by 0.11 eV, and may move the onsets by as much."]}, "run_times": {"this_property": ["HSE06 single point with band energies (5 atoms, 54 k-points, bands at 3 k-points): 8 s on 16 vCPUs (Intel Xeon).", "r²SCAN+rVV10 single point with independent-particle optics (5 atoms, 128 k-points, 45 bands, k·p interpolation between the k-points): 20 s on 4 vCPUs (Intel Xeon).", "r²SCAN+rVV10 single point with independent-particle optics (5 atoms, 128 k-points, 1 k-point for the optics, 14 empty bands): 11 s on 4 vCPUs (Intel Xeon).", "Together these used 4.2 vCPU-minutes."]}}